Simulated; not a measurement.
{"formula": "Sc6Ge2SiSe3", "space_group": "C2/m", "property": "orbital make-up of the electronic states", "method": {"name": "r²SCAN, with Löwdin's projections of the states", "program": "our DFT code", "known_error": "In our tests on 61 crystals, our DFT code and VASP agreed within 0.05 eV on a centre and 1 point on a share nine times in ten, but another choice of orbitals often changes a share by 10 to 60% of itself, and typically moves a centre by 0.1 eV, or by 0.3 for an early metal's d and 0.7 for a metal's p."}, "notes": ["Our DFT code projects the states on free atoms' orbitals, made orthogonal by Löwdin's method, and our own script averages over energy, so counts and shares are approximate.", "A shell's centre is the mean energy of the middle 80% of its filled states, over all its element's atoms, and its marks are the means around their 10% and 90% points. Its count includes its share of the bonds, so a formally empty shell has one too.", "Energies are from the Fermi level, and states are counted down to −17 eV. A shell may have gaps between its marks, so its centre is a mean and needn't be a level. Weight in a distant band can pull a mark far out, and the centre too.", "Densities of states are of both spins, and are converged to about 5%, except beside narrow peaks and in dips. Those at the Fermi level are averaged over about 0.1 eV, so beside a steep edge they take in its tail.", "The rest of the states lies in shells that aren't named, such as most elements' outer s, or in no orbital, as between the atoms. Most metals' empty p shells aren't projected on, so their neighbours' counts and shares take in part of that weight.", "The d shell of Sc is wide enough to take in part of the neighbours' states, so its weight in the filled states and at the Fermi level can be too high.", "These states are calculated without spin–orbit coupling, which would split Se 4p."], "values": {"filled_shells": {"Sc 3d": {"electrons_per_atom": 1.8, "centre_eV": -2.31, "lower_mark_eV": -6.7, "upper_mark_eV": -0.5}, "Ge 4s": {"electrons_per_atom": 1.5, "centre_eV": -8.19, "lower_mark_eV": -8.8, "upper_mark_eV": -6.5}, "Ge 4p": {"electrons_per_atom": 3.4, "centre_eV": -1.68, "lower_mark_eV": -3.7, "upper_mark_eV": -0.6}, "Si 3p": {"electrons_per_atom": 3.4, "centre_eV": -1.67, "lower_mark_eV": -3.6, "upper_mark_eV": -0.6}, "Se 4p": {"electrons_per_atom": 4.8, "centre_eV": -4.19, "lower_mark_eV": -5.3, "upper_mark_eV": -2.7}}, "states_at_the_fermi_level_per_eV_per_atom": 0.15, "mean_states_per_eV_per_atom_in_ranges_from_the_fermi_level": {"−1.5 to 0 eV": 0.56, "−0.3 to 0 eV": 0.18, "0 to 0.3 eV": 0.15, "0 to 1.5 eV": 0.36}, "shares_at_the_fermi_level_percent": {"Sc 3d": 65, "Ge 4p": 17, "Si 3p": 8, "Se 4p": 7, "the rest": 3}, "states_at_the_fermi_level_per_eV_per_atom_of_its_element": {"Sc 3d": 0.2, "Ge 4s": 0.001, "Ge 4p": 0.15, "Si 3p": 0.15, "Se 4p": 0.044}}, "structure": {"cell": {"a": 17.03, "b": 3.869, "c": 7.822, "beta": 104.34}, "sites": [["Sc", "4i", 0.1631, 0, 0.0901], ["Sc", "4i", 0.1695, 0, 0.5757], ["Sc", "4i", 0.4973, 0, 0.7586], ["Ge", "4i", 0.3335, 0, 0.667], ["Si", "2a", 0, 0, 0], ["Se", "2c", 0, 0, 0.5], ["Se", "4i", 0.3332, 0, 0.1667]], "relaxed_in": "r²SCAN", "starting_structure": "a calculated one from the Alexandria database"}, "ground_state": {"method": "r²SCAN", "program": "our DFT code", "energy_above_hull_meV_per_atom": 32, "magnetic_order": "none"}, "notes_on_the_results": {"notes": ["Within 1.5 eV of the Fermi level the density of states, per eV and atom and averaged over about 0.1 eV, is highest (0.95) at −1.45 eV. It stays above half of that from −1.88 to −0.43 eV, which reaches beyond those 1.5 eV. Within 1.5 eV of the Fermi level it is lowest (0.15) at +0.20 eV."]}, "run_times": {"this_property": ["Our DFT code, r²SCAN single point with density of states (12 atoms, 500 k-points, 2,601-point k-mesh for the density of states): 91 s on 16 vCPUs (AMD EPYC)."]}}